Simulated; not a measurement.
{"formula": "BiIn3S6", "space_group": "P2_1/m", "property": "vacancy", "of": {"defect": "Bi vacancy", "charge": 0}, "method": {"name": "r²SCAN+rVV10 supercell, relaxed in a fixed cell", "program": "dft", "known_error": "In 25 pure metals the vacancy's energy was 0.3 eV from the measured one on average and up to 1.1 eV off, and five vacancies other than O's in compounds with a gap were 0.2 to 1.1 eV too low; no alloy or metallic compound was checked, and of magnetic compounds only two oxides, whose O vacancies were 0.3 and 0.9 eV too high."}, "notes": ["Only the neutral defect was calculated, though in a crystal with a gap a charged one may cost less.", "The values leave out spin–orbit coupling.", "The remaining notes are on the crystal's structure and ground state.", "Without spin–orbit coupling, the gap in r²SCAN+rVV10 of a compound of Pb, Bi or Po can be far wider than the real one, as it is in PbTe and Bi₂Te₃.", "With spin–orbit coupling a gap in r²SCAN+rVV10 is usually too narrow, so it needn't be nearer the real one than the gap without."], "values": {"formation_energy_with_its_atom_put_in_its_element_eV": null, "element_as": null, "change_of_net_moment_muB": null}, "structure": {"cell": {"a": 10.711, "b": 3.869, "c": 12.47, "beta": 116.81}, "sites": [["Bi", "2e", 0.1004, 0.25, 0.4104], ["In", "2e", 0.2775, 0.25, 0.7884], ["In", "2e", 0.4703, 0.25, 0.3624], ["In", "2e", 0.8807, 0.25, 0.0341], ["S", "2e", 0.0267, 0.25, 0.763], ["S", "2e", 0.1518, 0.25, 0.1072], ["S", "2e", 0.4869, 0.25, 0.7484], ["S", "2e", 0.6606, 0.25, 0.5795], ["S", "2e", 0.664, 0.25, 0.0651], ["S", "2e", 0.8494, 0.25, 0.4053]], "relaxed_in": "r²SCAN+rVV10", "starting_structure": "a calculated one from the Alexandria database"}, "ground_state": {"method": "r²SCAN+rVV10", "program": "dft", "energy_above_hull_meV_per_atom": 25, "magnetic_order": "none"}, "notes_on_the_results": {"notes": ["Its energy isn't settled. Of the 35 atoms over 5.4 Å away, it moves 1 by more than the 0.5 Å that is allowed. The largest such move is S's 0.53 Å, so the supercell may be too small for it, or the crystal unstable. In a supercell of 60 atoms that repeats every 10.7 Å, the calculation gave 2.77 eV for the vacancy, against rhombohedral Bi (space group R-3m). The cell's net moment changed by 1.00 μB. A lone vacancy's energy in this crystal may be very different, so nothing here counts as a value. A learned potential (PET-OMat) gave DFT its first guess. Eight further starting structures for DFT had a new bond between two of the vacancy's anions, or one anion moved into the empty site. Those gave no clearly lower form."]}, "run_times": {"this_property": ["The learned potential PET-OMat, relaxations of a supercell with a vacancy (59 atoms, 1 defect position): 69 s on 16 vCPUs (AMD EPYC).", "r²SCAN+rVV10 relaxation in a fixed cell, 21 runs (6 k-points): from 34 s (59 atoms, 7 steps) to 99 s (59 atoms, spin-polarised, 11 steps) on 16 vCPUs (AMD EPYC), summing to 21 min.", "r²SCAN+rVV10 single point, 23 runs: from 8 s (20 atoms, 48 k-points) to 59 s (59 atoms, 16 k-points, spin-polarised) on 16 vCPUs (AMD EPYC), summing to 12 min.", "r²SCAN+rVV10 single point (20 atoms, 18 k-points): 15 s on 4 vCPUs (AMD EPYC).", "Together these used 9.2 vCPU-hours.", "Its runs, timed or not, include those on the perfect crystal, but not any shared ones behind its element's energy."]}}